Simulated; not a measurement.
{"material": "amorphous SiO₂/largely crystalline HfO₂ with an oxide layer of 75% Y and 25% Sr", "family": "dipole layers between amorphous silica and largely crystalline hafnia", "design": {"dopant": "Sr", "codopant": "Y", "share": 75}, "added_cations_1e14_per_cm2": {"Sr": 1.81, "Y": 5.44}, "method": "Learned potentials made this structure. NEP89 quenched the two films, and PET-MAD relaxed them, and then, with every mass set to 25 u, melted the middle of the stack at 5000 K, held it at 3200 K for 4.5 ps, cooled it to 1400 K in 9 ps and then to 100 K, and relaxed it. r²SCAN at 500 eV (PAW, Γ point, dipole correction) then relaxed it for up to 12 steps, towards 0.12 eV/Å. Atoms tagged 0 stayed where the potentials put them, and those tagged 2 moved as one body. The undoped stacks' and crystalline oxides' values were calculated beforehand in the DFT code, with the same PAW files. A threshold shift is the vacuum step of a blank, which is the same stack with a layer of HfO₂, less this stack's.", "check_against_measurements": "This method missed its check: for six elements, differences between mean shifts were 0.32 V off, where 0.25 was allowed and predicting no change gives 0.44. That supports a large change's direction, and not its size. The other quantities are unchecked. Measured with Sr alone, in other stacks: the most negative of five caps of unknown dose (Kirsch et al., Applied Physics Letters, 2008), whose shifts were 0.25 to 0.6 V in size (Sivasubramani et al., VLSI Symposium 2007). Measured with Y alone, in other stacks: −0.14 V for 0.1 nm of its oxide, and −0.22 V for 0.7 nm (Zheng et al., IEEE Transactions on Electron Devices, 2022).", "limits": "There is no silicon channel, gate metal or fixed charge, and the layer was put at the interface by hand. The potentials have no explicit long-range electrostatics. PET-MAD's energies favour large dipoles more than r²SCAN's do, so it probably exaggerates differences between layers. The slab's free faces can set its gap. The melt's height is fixed by an assumed volume for each oxide, which the added thickness mostly repeats.", "note": "This is one small glass. Its step scatters from glass to glass by 0.6 to 1.2 V, depending on the layer, so only the mean of many is a prediction. A state's shares are as the DFT code divides it among the atoms, and another division would give other shares.", "zero_of_the_shifts": "The blank only adds HfO₂ to HfO₂, which should shift nothing, yet its vacuum step lies 0.26 ± 0.05 V from that of the stack with no layer, for an unknown cause. So the zero of these shifts is unsure by about that much, and those from the blank were mostly more negative than the measured ones.", "threshold_shift_of_all_cells_V": {"mean": -0.587, "standard_error": 0.08, "cells": 128, "mean_from_the_stack_with_no_layer": -0.322}, "r2SCAN": {"vacuum_step_hafnia_less_silica_eV": -1.882, "slab_gap_eV": 4.199, "highest_filled_state_shares": {"Si": 0.01, "O": 0.95, "Hf": 0.0, "Y": 0.02, "Sr": 0.01}, "lowest_empty_state_shares": {"Si": 0.0, "O": 0.41, "Hf": 0.59, "Y": 0.0, "Sr": 0.0}, "threshold_shift_V": -0.26, "largest_force_left_eV_per_angstrom": 0.108, "dopants": {"Sr": {"effective_coordination_number": 4.12, "oxygen_bond_angstrom": 2.528, "share_of_its_oxygens_on_Si": 0.56, "share_of_its_oxygens_on_Hf": 0.44}, "Y": {"effective_coordination_number": 4.85, "oxygen_bond_angstrom": 2.226, "share_of_its_oxygens_on_Si": 0.68, "share_of_its_oxygens_on_Hf": 0.27}}, "Si_O_Si_bridges": 40, "oxygens_on_one_Si": 16, "O_O_bonds": 0}, "structure_from_the_learned_potentials": {"cell_angstrom": [10.5, 10.5, 29.0], "elements": "Si Si O O O Si O Si Si O O Si O O Si O O O O O O Si O O Si Si Si Si O O O Si O O O O Si O Si O O O O O Si O O O Si O O Si O Si O O Si O O O Si O Si O O O O O Si O Si O Hf O Hf O O O O O O O O O Hf Hf Hf Hf O O O O O O O Hf Hf Hf O O O O O Hf Hf O O O O Hf O Hf O O O Hf O Hf Hf O Hf O O Hf O O O O Hf Hf Hf O Hf O O O O O Hf O Hf O O O O Y Y O Sr O O O Y O O Sr O O Y O Y O Y", "tags": "1101001110111000010010110100001001100010000000110111110001011111001110111111111111212121212221121122212222212222121221221212122121211121211112221111111111111111111", "positions_angstrom": [[7.197, 7.078, 11.79], [5.626, 7.457, 9.429], [6.332, 1.3, 5.126], [1.265, 4.514, 14.475], [5.314, 8.679, 8.333], [4.929, 1.329, 5.979], [5.661, 2.386, 10.45], [8.52, 4.63, 10.346], [4.47, 1.901, 13.671], [9.841, 3.925, 6.853], [3.649, 3.228, 14.18], [10.458, 0.313, 11.949], [1.029, 3.77, 11.391], [1.359, 10.039, 5.372], [8.41, 9.022, 7.32], [3.289, 8.158, 5.552], [5.456, 6.79, 6.349], [9.906, 5.463, 10.122], [3.045, 9.826, 7.565], [9.927, 9.384, 6.891], [4.401, 6.503, 9.913], [8.284, 3.799, 7.314], [2.966, 2.452, 9.997], [0.447, 9.741, 13.062], [10.483, 0.13, 6.017], [7.453, 10.103, 16.395], [7.74, 1.018, 5.9], [6.879, 6.454, 7.043], [4.402, 2.863, 6.059], [0.426, 1.409, 6.887], [4.221, 0.704, 14.709], [3.821, 6.833, 6.332], [3.861, 0.31, 5.289], [6.098, 2.326, 13.754], [7.452, 5.651, 11.048], [8.003, 7.577, 6.715], [0.567, 2.962, 7.279], [3.082, 6.84, 7.81], [1.379, 2.572, 10.296], [7.867, 2.301, 6.886], [8.279, 9.181, 8.912], [9.19, 0.723, 5.146], [6.716, 6.516, 8.662], [3.444, 5.372, 5.705], [4.472, 10.071, 8.338], [1.948, 3.514, 6.704], [1.06, 1.282, 11.234], [4.241, 0.144, 9.842], [2.856, 9.693, 5.935], [6.884, 6.973, 13.333], [8.724, 3.471, 11.438], [3.349, 5.759, 8.958], [6.158, 7.948, 10.866], [6.998, 2.544, 15.2], [8.104, 3.951, 8.906], [0.556, 2.949, 8.897], [3.469, 4.04, 6.655], [8.344, 3.336, 14.782], [7.447, 10.14, 6.682], [8.943, 9.434, 16.246], [2.799, 4.361, 15.02], [4.073, 1.411, 12.197], [0.86, 5.324, 10.83], [1.044, 6.372, 11.993], [3.98, 4.497, 8.16], [5.157, 0.792, 7.513], [1.995, 5.412, 9.696], [9.945, 9.976, 10.665], [4.274, 1.629, 10.558], [7.414, 4.981, 6.618], [8.443, 9.394, 10.507], [8.572, 8.019, 11.501], [7.622, 6.403, 19.707], [9.45, 7.832, 20.142], [7.574, 1.201, 19.763], [9.387, 5.288, 19.996], [5.89, 0.006, 19.965], [7.717, 5.051, 18.024], [9.591, 6.37, 14.864], [7.612, 7.831, 18.291], [0.569, 5.08, 18.042], [0.586, 2.567, 18.29], [2.365, 9.527, 23.866], [4.158, 4.946, 18.23], [2.362, 2.842, 22.34], [2.386, 3.846, 18.52], [5.862, 8.091, 22.346], [9.358, 9.067, 18.479], [4.113, 6.688, 21.86], [5.844, 2.575, 20.107], [9.364, 9.523, 23.871], [7.612, 9.21, 22.053], [2.362, 1.466, 23.813], [5.811, 7.786, 20.165], [4.057, 2.41, 18.168], [4.115, 0.177, 23.438], [2.358, 9.158, 18.408], [9.38, 3.822, 18.62], [2.363, 6.717, 23.816], [0.613, 9.21, 22.05], [0.616, 6.689, 21.859], [6.156, 9.13, 16.327], [0.613, 3.96, 22.048], [5.863, 2.843, 22.34], [7.614, 0.176, 23.439], [2.36, 4.275, 23.867], [7.611, 6.69, 21.86], [1.014, 1.547, 15.045], [4.112, 1.439, 21.856], [7.613, 5.426, 23.439], [0.615, 1.438, 21.855], [9.363, 2.842, 22.34], [5.944, 5.276, 19.864], [5.864, 4.271, 23.87], [4.141, 10.308, 18.181], [4.112, 5.426, 23.441], [7.614, 1.438, 21.856], [5.764, 9.024, 18.495], [0.614, 5.426, 23.438], [9.363, 6.713, 23.813], [0.577, 1.166, 19.737], [4.113, 3.961, 22.052], [2.302, 7.84, 20.117], [9.363, 8.092, 22.344], [1.294, 7.982, 14.79], [4.116, 9.213, 22.049], [9.363, 1.462, 23.809], [0.518, 10.282, 18.144], [2.364, 8.093, 22.343], [4.128, 1.162, 19.759], [0.614, 0.177, 23.436], [4.077, 7.773, 18.156], [4.137, 6.396, 19.699], [7.522, 10.373, 18.048], [5.862, 9.52, 23.874], [9.277, 0.031, 19.913], [9.364, 4.273, 23.868], [2.389, 2.577, 20.184], [5.905, 3.791, 18.35], [9.374, 2.568, 20.237], [0.633, 6.48, 19.7], [5.864, 1.461, 23.808], [7.614, 3.961, 22.05], [5.86, 6.712, 23.815], [2.332, 5.327, 19.935], [10.314, 7.563, 13.144], [10.336, 2.988, 13.763], [3.317, 5.862, 15.255], [7.397, 5.819, 15.378], [2.54, 3.63, 16.475], [2.333, 0.066, 19.896], [6.109, 3.419, 16.239], [0.866, 6.261, 15.975], [0.578, 7.745, 18.016], [2.385, 9.746, 16.422], [3.854, 8.313, 14.975], [7.728, 2.558, 18.294], [7.382, 10.411, 11.081], [0.468, 9.99, 15.335], [7.334, 1.001, 15.617], [2.968, 1.402, 16.275], [9.395, 1.251, 12.738], [7.307, 1.894, 11.743]]}, "structure_after_r2SCAN": {"cell_angstrom": [10.5, 10.5, 29.0], "elements": "Si Si O O O Si O Si Si O O Si O O Si O O O O O O Si O O Si Si Si Si O O O Si O O O O Si O Si O O O O O Si O O O Si O O Si O Si O O Si O O O Si O Si O O O O O Si O Si O Hf O Hf O O O O O O O O O Hf Hf Hf Hf O O O O O O O Hf Hf Hf O O O O O Hf Hf O O O O Hf O Hf O O O Hf O Hf Hf O Hf O O Hf O O O O Hf Hf Hf O Hf O O O O O Hf O Hf O O O O Y Y O Sr O O O Y O O Sr O O Y O Y O Y", "tags": "1101001110111000010010110100001001100010000000110111110001011111001110111111111111212121212221121122212222212222121221221212122121211121211112221111111111111111111", "positions_angstrom": [[7.191, 7.145, 11.756], [5.621, 7.459, 9.408], [6.332, 1.3, 5.126], [1.363, 4.608, 14.209], [5.314, 8.679, 8.333], [4.929, 1.329, 5.979], [5.722, 2.425, 10.212], [8.551, 4.708, 10.308], [4.635, 2.117, 13.474], [9.841, 3.925, 6.853], [3.819, 3.479, 13.839], [10.491, 0.387, 11.836], [1.058, 3.825, 11.331], [1.359, 10.039, 5.372], [8.41, 9.022, 7.32], [3.289, 8.158, 5.552], [5.456, 6.79, 6.349], [9.924, 5.537, 10.046], [3.045, 9.826, 7.565], [9.927, 9.384, 6.891], [4.405, 6.502, 9.92], [8.284, 3.799, 7.314], [3.013, 2.519, 9.907], [0.514, 9.812, 12.908], [10.483, 0.13, 6.017], [7.566, 10.197, 16.077], [7.74, 1.018, 5.9], [6.879, 6.454, 7.043], [4.402, 2.863, 6.059], [0.426, 1.409, 6.887], [4.443, 0.972, 14.57], [3.821, 6.833, 6.332], [3.861, 0.31, 5.289], [6.268, 2.521, 13.499], [7.487, 5.717, 11.033], [8.003, 7.577, 6.715], [0.567, 2.962, 7.279], [3.082, 6.84, 7.81], [1.44, 2.626, 10.244], [7.867, 2.301, 6.886], [8.279, 9.181, 8.912], [9.19, 0.723, 5.146], [6.716, 6.516, 8.662], [3.444, 5.372, 5.705], [4.472, 10.071, 8.338], [1.948, 3.514, 6.704], [1.125, 1.336, 11.168], [4.228, 0.162, 9.823], [2.856, 9.693, 5.935], [6.77, 7.075, 13.274], [8.811, 3.582, 11.422], [3.369, 5.761, 8.944], [6.171, 8.001, 10.81], [7.147, 2.661, 14.956], [8.104, 3.951, 8.906], [0.556, 2.949, 8.897], [3.469, 4.04, 6.655], [8.509, 3.462, 14.647], [7.447, 10.14, 6.682], [9.043, 9.505, 15.931], [2.9, 4.494, 14.735], [4.205, 1.526, 12.056], [0.882, 5.373, 10.743], [1.136, 6.456, 11.851], [3.98, 4.497, 8.16], [5.157, 0.792, 7.513], [1.986, 5.379, 9.592], [9.931, 10.065, 10.569], [4.337, 1.692, 10.42], [7.414, 4.981, 6.618], [8.44, 9.443, 10.483], [8.573, 8.083, 11.485], [7.737, 6.495, 19.379], [9.563, 7.923, 19.818], [7.698, 1.292, 19.431], [9.502, 5.375, 19.677], [6.023, 0.099, 19.648], [7.828, 5.154, 17.722], [9.671, 6.426, 14.608], [7.733, 7.924, 17.967], [0.691, 5.177, 17.747], [0.711, 2.66, 17.955], [2.48, 9.608, 23.531], [4.274, 5.062, 17.917], [2.478, 2.924, 22.006], [2.506, 3.955, 18.212], [5.978, 8.173, 22.011], [9.474, 9.158, 18.158], [4.228, 6.769, 21.525], [5.963, 2.662, 19.794], [9.48, 9.604, 23.536], [7.728, 9.291, 21.719], [2.478, 1.548, 23.478], [5.928, 7.88, 19.834], [4.182, 2.525, 17.877], [4.23, 0.258, 23.103], [2.481, 9.25, 18.086], [9.494, 3.918, 18.293], [2.479, 6.798, 23.481], [0.729, 9.291, 21.716], [0.732, 6.77, 21.524], [6.264, 9.234, 16.029], [0.728, 4.041, 21.713], [5.979, 2.924, 22.006], [7.73, 0.257, 23.104], [2.476, 4.356, 23.532], [7.727, 6.771, 21.525], [1.161, 1.642, 14.776], [4.228, 1.52, 21.522], [7.729, 5.508, 23.104], [0.731, 1.519, 21.52], [9.479, 2.924, 22.005], [6.058, 5.372, 19.554], [5.98, 4.352, 23.535], [4.263, 10.409, 17.885], [4.228, 5.508, 23.107], [7.73, 1.52, 21.521], [5.881, 9.134, 18.172], [0.73, 5.507, 23.104], [9.479, 6.794, 23.479], [0.689, 1.26, 19.392], [4.229, 4.042, 21.718], [2.428, 7.935, 19.796], [9.479, 8.174, 22.01], [1.366, 8.07, 14.585], [4.232, 9.294, 21.714], [9.479, 1.544, 23.474], [0.626, 10.386, 17.786], [2.48, 8.174, 22.009], [4.25, 1.254, 19.44], [0.73, 0.258, 23.102], [4.197, 7.876, 17.824], [4.252, 6.502, 19.367], [7.644, 10.474, 17.726], [5.978, 9.602, 23.54], [9.398, 0.118, 19.587], [9.48, 4.354, 23.533], [2.501, 2.669, 19.861], [6.004, 3.88, 18.056], [9.497, 2.658, 19.9], [0.747, 6.572, 19.381], [5.98, 1.542, 23.473], [7.73, 4.042, 21.716], [5.976, 6.793, 23.481], [2.45, 5.429, 19.621], [10.392, 7.661, 12.971], [10.422, 3.095, 13.509], [3.37, 6.0, 15.022], [7.506, 5.89, 15.207], [2.674, 3.737, 16.176], [2.438, 0.166, 19.556], [6.219, 3.519, 15.972], [0.963, 6.332, 15.708], [0.698, 7.847, 17.711], [2.545, 9.834, 16.121], [3.982, 8.348, 14.704], [7.843, 2.657, 17.978], [7.367, 10.446, 11.049], [0.595, 10.1, 15.125], [7.454, 1.1, 15.314], [3.056, 1.503, 16.03], [9.413, 1.309, 12.605], [7.367, 1.976, 11.514]]}, "run_times": ["melt and quench of 2 cells with the learned potential PET-MAD, 64 runs (163 atoms): 2,223 to 6,086 s each on 4 vCPUs (AMD EPYC, Intel Xeon).", "r²SCAN relaxation, 128 runs (163 atoms): 107 to 1,267 s each on 16 vCPUs (AMD EPYC, Intel Xeon).", "HSE06 single point, 4 runs (163 atoms): 440 to 743 s each on 16 vCPUs (AMD EPYC)."]}